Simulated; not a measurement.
{"formula": "Ni6Cu5Sn", "space_group": "Cmmm", "property": "orbital make-up of the electronic states", "method": {"name": "r²SCAN, with Löwdin's projections of the states", "program": "our DFT code", "known_error": "In our tests on 61 crystals, our DFT code and VASP agreed within 0.05 eV on a centre and 1 point on a share nine times in ten, but another choice of orbitals often changes a share by 10 to 60% of itself, and typically moves a centre by 0.1 eV, or by 0.3 for an early metal's d and 0.7 for a metal's p."}, "notes": ["Our DFT code projects the states on free atoms' orbitals, made orthogonal by Löwdin's method, and our own script averages over energy, so counts and shares are approximate.", "A shell's centre is the mean energy of the middle 80% of its filled states, over all its element's atoms, and its marks are the means around their 10% and 90% points. Its count includes its share of the bonds, so a formally empty shell has one too.", "Energies are from the Fermi level, and states are counted down to −12 eV, or −17 for Sn 5s and Sn 5p. A shell may have gaps between its marks, so its centre is a mean and needn't be a level. Weight in a distant band can pull a mark far out, and the centre too.", "Densities of states are of both spins, and are converged to about 5%, except beside narrow peaks and in dips. Those at the Fermi level are averaged over about 0.1 eV, so beside a steep edge they take in its tail.", "The rest of the states lies in shells that aren't named, such as most elements' outer s, or in no orbital, as between the atoms. Most metals' empty p shells aren't projected on, so their neighbours' counts and shares take in part of that weight.", "These states are calculated without spin–orbit coupling, which would split Sn 5p."], "caution": "The crystal's structure or ground state is in some doubt; see the notes after the results.", "structure": {"cell": {"a": 3.697, "b": 11.052, "c": 6.785}, "sites": [["Ni", "4k", 0, 0, 0.2396], ["Ni", "8n", 0, 0.3303, 0.241], ["Cu", "2b", 0.5, 0, 0], ["Cu", "4i", 0, 0.1664, 0], ["Cu", "4j", 0, 0.1746, 0.5], ["Sn", "2c", 0.5, 0, 0.5]], "relaxed_in": "r²SCAN", "starting_structure": "a calculated one from the Alexandria database"}, "values": {"filled_shells": {"Ni 3d": {"electrons_per_atom": 9.0, "centre_eV": -1.5, "lower_mark_eV": -3.6, "upper_mark_eV": -0.4}, "Cu 3d": {"electrons_per_atom": 9.7, "centre_eV": -2.9, "lower_mark_eV": -4.2, "upper_mark_eV": -1.1}, "Sn 5s": {"electrons_per_atom": 1.4, "centre_eV": -8.65, "lower_mark_eV": -10.6, "upper_mark_eV": -3.1}, "Sn 5p": {"electrons_per_atom": 3.1, "centre_eV": -4.53, "lower_mark_eV": -7.1, "upper_mark_eV": -1.6}}, "states_at_the_fermi_level_per_eV_per_atom": 0.61, "mean_states_per_eV_per_atom_in_ranges_from_the_fermi_level": {"−1.5 to 0 eV": 2.17, "−0.3 to 0 eV": 0.93, "0 to 0.3 eV": 0.47, "0 to 1.5 eV": 0.36}, "shares_at_the_fermi_level_percent": {"Ni 3d": 68, "Cu 3d": 13, "Sn 5p": 3, "Sn 5s": 1, "the rest": 14}, "states_at_the_fermi_level_per_eV_per_atom_of_its_element": {"Ni 3d": 0.83, "Cu 3d": 0.19, "Sn 5s": 0.08, "Sn 5p": 0.25}}, "ground_state": {"method": "r²SCAN", "program": "our DFT code", "energy_above_hull_meV_per_atom": 66, "magnetic_order": "ferromagnetic", "kind_of_order_is_decided_in_this_method": false}, "notes_on_the_results": {"notes": ["Within 1.5 eV of the Fermi level the density of states, per eV and atom and averaged over about 0.1 eV, is highest (2.94) at −1.10 eV. It stays above half of that from −2.18 to −0.28 eV, which reaches beyond those 1.5 eV. Within 1.5 eV of the Fermi level it is lowest (0.31) at +0.75 eV.", "The remaining notes are on the crystal's structure and ground state.", "The magnetic order is undecided, since the lowest states are too close to rank with confidence. DFT often gives a metal weak moments that the real one lacks, so this one's may not be real."]}, "run_times": {"this_property": ["Our DFT code, r²SCAN single point with density of states (12 atoms, 600 k-points, 3,610-point k-mesh for the density of states, spin-polarised): 6.2 min on 16 vCPUs (Intel Xeon)."]}}